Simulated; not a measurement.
{"formula": "SrFe2IrO6(O2)", "space_group": "P-1", "property": "lattice thermal conductivity", "of": {"temperature_K": 300}, "method": {"name": "harmonic phonons by finite displacements in r²SCAN+U", "program": "Our DFT code for the forces and phonopy 4.13 for the interpolation, with our own scripts for the force constants and sums", "known_error": "In our tests of r²SCAN, 11 of 136 crystals with a measured structure had an imaginary mode, and in 7 crystals whose lowest mode was at 20i to 73i cm⁻¹, VASP's lay within 9 cm⁻¹ of it."}, "notes": ["The electrons are smeared by 0.15 eV, which weakens any anomaly that comes from the Fermi surface.", "r²SCAN can invent an imaginary mode in a magnetic metal: in our test it gave a stable ferromagnet (hcp Co) a large one, in two programs.", "The k-points can move a metal's low modes far: in our tests a denser mesh raised one by half in one metal, and made a large imaginary one real in another.", "Wavevectors q are in the reciprocal axes of the conventional cell.", "The values leave out spin–orbit coupling.", "The remaining notes are on the crystal's structure and ground state.", "The ground state's two gaps alone don't show whether spin–orbit coupling has inverted the bands.", "The magnetic orders were compared without spin–orbit coupling, which is strong on Ir, and can change which is lowest.", "r²SCAN+U can choose the wrong magnetic order, or give one to a crystal that really has none."], "caution": "Some of these results are doubtful; see the notes after them.", "structure": {"cell": {"a": 4.549, "b": 4.581, "c": 7.093, "alpha": 90.93, "beta": 89.72, "gamma": 91.47}, "sites": [["Sr", "1a", 0, 0, 0], ["Fe", "2i", 0.4819, 0.5149, 0.3008], ["Ir", "1b", 0, 0, 0.5], ["O", "2i", 0.2168, 0.1837, 0.2993], ["O", "2i", 0.1991, 0.2056, 0.7031], ["O", "2i", 0.2846, 0.7001, 0.5069], ["O", "2i", 0.3792, 0.591, 0.0335]], "relaxed_in": "r²SCAN+U (U = 2.5 eV on Fe)", "starting_structure": "a calculated one from the Alexandria database"}, "values": {"conductivity_W_per_m_K": null}, "ground_state": {"method": "r²SCAN+U", "program": "our DFT code", "energy_above_hull_meV_per_atom": 142, "magnetic_order": "antiferromagnetic"}, "notes_on_the_results": {"notes": ["No conductivity was calculated, since the Boltzmann equation needs every phonon to be real.", "There are imaginary modes at 1 of the 8 wavevectors that were calculated. The lowest calculated mode is 34i cm⁻¹ at q = (0, 0, 1/2). It has 72% of its kinetic energy on Sr and 26% on O. Sr moves furthest. So the crystal, as calculated, would distort at 0 K, unless zero-point motion prevents it. Heat can make such a structure stable, which harmonic phonons can't show.", "The remaining notes are on the crystal's structure and ground state.", "The crystal comes out as a metal with its U, which suits insulators: a U favours moments, and an order of charges or orbitals that would open a gap can be missed."]}, "run_times": {"this_property": ["Our DFT code, r²SCAN+U single point, 257 runs (spin-polarised): from 29 s (24 atoms, 240 k-points) to 14 min (48 atoms, 256 k-points) on 16 vCPUs, summing to 15 h.", "phonopy, phonon spectrum and thermal properties from given force constants (12 atoms): 2 s on 4 vCPUs (Intel Xeon).", "phonopy, phonon density of states from given force constants (12 atoms): 2 s on 4 vCPUs (Intel Xeon).", "Together these used 244 vCPU-hours."]}}